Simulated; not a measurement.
{"formula": "Li2NiBr4", "space_group": "Cmmm", "property": "relaxed structure and formation energy", "method": {"name": "r²SCAN+U (U = 2.4 eV on Ni)", "program": "dft", "known_error": "On oxides and halides with a U in our tests, it missed measured formation enthalpies by 0.03 eV per atom and volumes by 1% on average. Its competing phases and elements may have used any of our builds. Put on one zero, their energies agreed within 0.13 meV per atom in nine of ten, but about one magnetic run in fifty ended in another state."}, "notes": ["A learned potential took the relaxation's first steps, and DFT finished it. No distortion of lower symmetry was looked for, except any that an order of spins or orbitals brings, so the crystal may be unstable against one.", "The hull is built from a list of measured and predicted phases of these elements, in the same method. Most of those were relaxed by a learned potential and then loosely by DFT, which in a few left the potential's cell as it was.", "The energies of the metals with a U, and of O₂, F₂ and Cl₂, each have a shift that is fitted to measured formation enthalpies.", "A label such as Br1 counts that element's sites, in the structure's order.", "The formation energy is relative to bcc Li, Ni's fitted energy and solid Br₂.", "Its gap is called direct or indirect in the zone of the magnetic cell, which is twice as large as the crystal's primitive cell and folds its bands.", "In our tests on five chlorides and bromides, the gap in r²SCAN with a U was up to 1.5 eV too narrow.", "r²SCAN+U can choose the wrong magnetic order, or give one to a crystal that really has none."], "structure": {"cell": {"a": 7.742, "b": 10.854, "c": 3.767}, "sites": [["Li", "4e", 0.25, 0.25, 0], ["Ni", "2c", 0.5, 0, 0.5], ["Br", "4g", 0.2707, 0, 0], ["Br", "4j", 0, 0.2622, 0.5]], "relaxed_in": "r²SCAN+U (U = 2.4 eV on Ni)", "before_relaxation": {"source": "a calculated one, made by putting other elements into a structure from the Materials Project or the Crystallography Open Database and relaxing it with the learned potential PET-OMat", "space_group": "Cmmm", "cell": {"a": 7.824, "b": 10.923, "c": 3.777}, "sites": [["Li", "4e", 0.25, 0.25, 0], ["Ni", "2c", 0.5, 0, 0.5], ["Br", "4g", 0.2758, 0, 0], ["Br", "4j", 0, 0.2626, 0.5]]}}, "values": {"formation_energy_eV_per_atom": -1.278, "energy_above_hull_meV_per_atom": 9, "band_gap_eV": 2.7, "gap_is_direct": false, "least_direct_gap_eV": 2.82, "density_g_per_cm3": 4.11, "volume_Å3_per_atom": 22.61, "magnetic_order": "antiferromagnetic", "kind_of_order_is_decided_in_this_method": true, "net_moment_μB_per_formula_unit": 0.0, "dimensions_of_bonding": 3, "is_polar": false, "nearest_neighbours_Å": {"Ni–Br": 2.58, "Li–Br": 2.7}, "neighbours": {"Li": "6 Br (4 at 2.70 and 2 at 2.72 Å) [LiBr₆ octahedron, angles 85 to 95°]", "Ni": "6 Br (2 at 2.58 and 4 at 2.59 Å) [NiBr₆ octahedron, angles 87 to 93°]", "Br1": "2 Ni at 2.59 Å and 2 Li at 2.72 Å", "Br2": "1 Ni at 2.58 Å and 4 Li at 2.70 Å"}, "shortest_distances_of_other_pairs_Å": {"Li–Li": 3.77, "Ni–Ni": 3.77, "Li–Ni": 3.83}, "lowest_mixture_of_other_formulas": [{"formula": "LiBr", "space_group": "P6_3mc", "share_of_atoms": 0.571, "formation_energy_eV_per_atom": -1.743, "structure_is_from": "the Materials Project"}, {"formula": "NiBr2", "space_group": "R-3m", "share_of_atoms": 0.429, "formation_energy_eV_per_atom": -0.68, "structure_is_from": "the Materials Project"}], "energy_above_that_mixture_meV_per_atom": 9}, "notes_on_the_results": {"notes": ["Through its 6 Br, Li shares edges with 4 Li and 4 Ni, and corners with 6 Li (Li–Br–Li 173 to 174°). Through its 6 Br, Ni shares edges with 8 Li and 2 Ni.", "The LiBr in the mixture lies 7 meV per atom below its usual form, which is in space group Fm-3m (COD 9008664).", "Learned potentials relaxed some other structures of this formula and put them higher, and DFT didn't calculate them. The nearest is in space group Imm2, and is estimated to lie about 75 meV per atom higher.", "The relaxed crystal is itself among the listed phases, one built by analogy.", "Occupations of the d shells' natural orbitals, out of 1 for each spin, with U = 2.4 eV on Ni: Ni, majority 1.00 × 5 and minority 1.00 × 3, 0.19 × 2."]}, "run_times": {"relaxation_and_ground_state": ["r²SCAN+U single point, 13 runs: from 5 s (7 atoms, 54 k-points, light settings) to 21 s (7 atoms, 240 k-points, spin-polarised) on 4 vCPUs (Intel Xeon), summing to 2.7 min.", "r²SCAN+U single point (14 atoms, 120 k-points, spin-polarised): 5 s on 16 vCPUs (AMD EPYC).", "r²SCAN+U relaxation (7 atoms, 54 k-points, spin-polarised, 5 steps): 16 s on 4 vCPUs (Intel Xeon).", "r²SCAN+U single point with band energies, 3 runs (14 atoms, 120 k-points, spin-polarised): from 5 s (bands at 10 k-points) to 11 s (bands at 68 k-points) on 16 vCPUs (AMD EPYC), summing to 22 s.", "Together these used 19 vCPU-minutes."]}}